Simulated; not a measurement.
{"series": "Ions by the loss of H from MH(NiPr2), in the gas", "what_changes": "the central atom, M", "about": "These values are gathered from the members' own records, and the series may have further members that aren't given here. A pair of members is compared in the methods that have both. The methods disagree on it if two put it in opposite orders, each by more than any stated margin, and it's otherwise too close to tell if one is within that margin. Signs are counted likewise. A percentage is null where the mean size is within the margin. Agreement between methods doesn't show that they're right.", "quantities": [{"quantity": "the threshold at 0 K of dissociative attachment, with the electron on what is lost, in eV", "methods_and_checks": ["A threshold is the least energy that an electron has to bring for the parts at rest, with no barrier or resonance calculated, and a negative one means that the step gives out energy. Single points in PySCF, in a triple-zeta basis with diffuse functions (quadruple zeta for CCSD(T)), on ωB97X-D3(BJ) structures, with a shared spin–orbit shift and, unless the value is vertical, zero-point energy. A member may never have been made. Each ion has the lowest form that any start reached. Other isomers weren't searched for, and may lie lower. Thresholds of attachment aren't checked against measurements."], "members": [{"member": "e⁻ + MgH(NiPr2) → Mg(NiPr2) + H⁻", "ωB97M-V": 2.39, "PBE0-D3(BJ)": 2.26, "r²SCAN-D4": 2.2, "B2GP-PLYP-D3(BJ)": 2.43, "CCSD(T)": 2.31}, {"member": "e⁻ + ZnH(NiPr2) → Zn(NiPr2) + H⁻", "ωB97M-V": 2.78, "PBE0-D3(BJ)": 2.79, "r²SCAN-D4": 2.76, "B2GP-PLYP-D3(BJ)": 2.91}, {"member": "e⁻ + AlH(NiPr2) → Al(NiPr2) + H⁻", "ωB97M-V": 0.84, "PBE0-D3(BJ)": 1.18, "r²SCAN-D4": 1.29, "B2GP-PLYP-D3(BJ)": 1.21, "CCSD(T)": 1.02}, {"member": "e⁻ + SiH(NiPr2) → Si(NiPr2) + H⁻", "ωB97M-V": 2.51, "PBE0-D3(BJ)": 2.47, "r²SCAN-D4": 2.39, "B2GP-PLYP-D3(BJ)": 2.62, "CCSD(T)": 2.5}, {"member": "e⁻ + SeH(NiPr2) → Se(NiPr2) + H⁻", "ωB97M-V": 1.83, "PBE0-D3(BJ)": 1.92, "r²SCAN-D4": 1.79, "B2GP-PLYP-D3(BJ)": 1.96, "CCSD(T)": 1.89}, {"member": "e⁻ + TeH(NiPr2) → Te(NiPr2) + H⁻", "ωB97M-V": 1.68, "PBE0-D3(BJ)": 1.77, "r²SCAN-D4": 1.63, "B2GP-PLYP-D3(BJ)": 1.8, "CCSD(T)": 1.72}], "agreement": {"margin": 0.05, "all methods": {"on_each_member's_sign": {"agree": 6, "disagree": 0}, "on_each_pair's_order": {"agree": 15, "disagree": 0}}, "PBE0-D3(BJ) against ωB97M-V": {"on_each_member's_sign": {"agree": 6, "disagree": 0}, "on_each_pair's_order": {"agree": 15, "disagree": 0}, "mean_difference": 0.06, "mean_absolute_difference_as_percent_of_the_mean_size": 5.8, "mean_absolute_difference_in_changes_between_members_as_percent_of_their_mean_size": 22.1}, "r²SCAN-D4 against ωB97M-V": {"on_each_member's_sign": {"agree": 6, "disagree": 0}, "on_each_pair's_order": {"agree": 15, "disagree": 0}, "mean_difference": 0.005, "mean_absolute_difference_as_percent_of_the_mean_size": 7.2, "mean_absolute_difference_in_changes_between_members_as_percent_of_their_mean_size": 27.5}, "B2GP-PLYP-D3(BJ) against ωB97M-V": {"on_each_member's_sign": {"agree": 6, "disagree": 0}, "on_each_pair's_order": {"agree": 15, "disagree": 0}, "mean_difference": 0.15, "mean_absolute_difference_as_percent_of_the_mean_size": 7.5, "mean_absolute_difference_in_changes_between_members_as_percent_of_their_mean_size": 13.5}, "CCSD(T) against ωB97M-V": {"on_each_member's_sign": {"agree": 5, "disagree": 0}, "on_each_pair's_order": {"agree": 10, "disagree": 0}, "mean_difference": 0.038, "mean_absolute_difference_as_percent_of_the_mean_size": 4.0, "mean_absolute_difference_in_changes_between_members_as_percent_of_their_mean_size": 14.6}}}, {"quantity": "the threshold at 0 K of dissociative ionisation, in eV", "methods_and_checks": ["A threshold is the least energy that an electron has to bring for the parts at rest, with no barrier or resonance calculated, and a negative one means that the step gives out energy. Single points in PySCF, in a triple-zeta basis with diffuse functions (quadruple zeta for CCSD(T)), on ωB97X-D3(BJ) structures, with a shared spin–orbit shift and, unless the value is vertical, zero-point energy. A member may never have been made. Each ion has the lowest form that any start reached. Other isomers weren't searched for, and may lie lower. The check that follows covers only the members that are marked as within it. On 16 measured thresholds of dissociative ionisation (of halomethanes, three hydrides and three carbonyls), ωB97M-V is off by a mean of 0.25 eV (2.1%), which passes the limit of 3% that was set beforehand, as do its trends."], "members": [{"member": "e⁻ + MgH(NiPr2) → Mg(NiPr2)⁺ (rearranged) + H + 2 e⁻", "note": "Mg(NiPr2)⁺ has 1 new Mg–C contact at a bonding distance (2.39 Å). So this value isn't comparable with an intact ion's.", "ωB97M-V": 9.49, "PBE0-D3(BJ)": 9.34, "r²SCAN-D4": 9.38, "B2GP-PLYP-D3(BJ)": 9.37, "CCSD(T)": 9.46}, {"member": "e⁻ + ZnH(NiPr2) → Zn(NiPr2)⁺ + H + 2 e⁻", "note": "In ωB97M-V the form found of Zn(NiPr2)⁺ lies 1.93 eV above Zn and NiPr2⁺ (rearranged), so it's at best metastable, and a loose complex of those would be lower. The singlet of Zn(NiPr2)⁺ lies too close to its triplet to be sure of its spin.", "ωB97M-V": 10.52, "PBE0-D3(BJ)": 10.19, "r²SCAN-D4": 10.25, "B2GP-PLYP-D3(BJ)": 10.37}, {"member": "e⁻ + AlH(NiPr2) → Al(NiPr2)⁺ + H + 2 e⁻", "ωB97M-V": 9.07, "PBE0-D3(BJ)": 9.02, "r²SCAN-D4": 9.1, "B2GP-PLYP-D3(BJ)": 9.09, "CCSD(T)": 9.25}, {"member": "e⁻ + SiH(NiPr2) → Si(NiPr2)⁺ + H + 2 e⁻", "ωB97M-V": 8.93, "PBE0-D3(BJ)": 8.93, "r²SCAN-D4": 9.02, "B2GP-PLYP-D3(BJ)": 8.95, "CCSD(T)": 9.12}, {"member": "e⁻ + SeH(NiPr2) → Se(NiPr2)⁺ + H + 2 e⁻", "ωB97M-V": 9.95, "PBE0-D3(BJ)": 9.86, "r²SCAN-D4": 9.78, "B2GP-PLYP-D3(BJ)": 9.68, "CCSD(T)": 9.81}, {"member": "e⁻ + TeH(NiPr2) → Te(NiPr2)⁺ + H + 2 e⁻", "note": "The triplet of Te(NiPr2)⁺ lies too close to its singlet to be sure of its spin. In ωB97M-V, Te(NiPr2)⁺ is a mixture of spins (⟨S²⟩ is 0.26, against 0.00 for a pure singlet), and no energy is corrected for that.", "ωB97M-V": 9.61, "PBE0-D3(BJ)": 9.46, "r²SCAN-D4": 9.36, "B2GP-PLYP-D3(BJ)": 9.36, "CCSD(T)": 9.51}], "agreement": {"margin": 0.05, "all methods": {"on_each_member's_sign": {"agree": 6, "disagree": 0}, "on_each_pair's_order": {"agree": 14, "disagree": 0, "too_close_to_tell": 1}}, "PBE0-D3(BJ) against ωB97M-V": {"on_each_member's_sign": {"agree": 6, "disagree": 0}, "on_each_pair's_order": {"agree": 15, "disagree": 0}, "mean_difference": -0.128, "mean_absolute_difference_as_percent_of_the_mean_size": 1.3, "mean_absolute_difference_in_changes_between_members_as_percent_of_their_mean_size": 18.8}, "r²SCAN-D4 against ωB97M-V": {"on_each_member's_sign": {"agree": 6, "disagree": 0}, "on_each_pair's_order": {"agree": 14, "disagree": 0, "too_close_to_tell": 1}, "mean_difference": -0.113, "mean_absolute_difference_as_percent_of_the_mean_size": 1.6, "mean_absolute_difference_in_changes_between_members_as_percent_of_their_mean_size": 25.2}, "B2GP-PLYP-D3(BJ) against ωB97M-V": {"on_each_member's_sign": {"agree": 6, "disagree": 0}, "on_each_pair's_order": {"agree": 14, "disagree": 0, "too_close_to_tell": 1}, "mean_difference": -0.125, "mean_absolute_difference_as_percent_of_the_mean_size": 1.4, "mean_absolute_difference_in_changes_between_members_as_percent_of_their_mean_size": 21.4}, "CCSD(T) against ωB97M-V": {"on_each_member's_sign": {"agree": 5, "disagree": 0}, "on_each_pair's_order": {"agree": 9, "disagree": 0, "too_close_to_tell": 1}, "mean_difference": 0.02, "mean_absolute_difference_as_percent_of_the_mean_size": 1.4, "mean_absolute_difference_in_changes_between_members_as_percent_of_their_mean_size": 36.4}}}, {"quantity": "the threshold at 0 K of dissociative attachment, with the electron on what remains, in eV", "methods_and_checks": ["A threshold is the least energy that an electron has to bring for the parts at rest, with no barrier or resonance calculated, and a negative one means that the step gives out energy. Single points in PySCF, in a triple-zeta basis with diffuse functions (quadruple zeta for CCSD(T)), on ωB97X-D3(BJ) structures, with a shared spin–orbit shift and, unless the value is vertical, zero-point energy. A member may never have been made. Each ion has the lowest form that any start reached. Other isomers weren't searched for, and may lie lower. Thresholds of attachment aren't checked against measurements."], "members": [{"member": "e⁻ + MgH(NiPr2) → Mg(NiPr2)⁻ + H", "ωB97M-V": 2.09, "PBE0-D3(BJ)": 1.89, "r²SCAN-D4": 2.01, "B2GP-PLYP-D3(BJ)": 2.01, "CCSD(T)": 1.98}, {"member": "e⁻ + ZnH(NiPr2) → Zn(NiPr2)⁻ + H", "ωB97M-V": 2.23, "PBE0-D3(BJ)": 2.15, "r²SCAN-D4": 2.2, "B2GP-PLYP-D3(BJ)": 2.18}, {"member": "e⁻ + SiH(NiPr2) → Si(NiPr2)⁻ + H", "note": "The singlet of Si(NiPr2)⁻ lies too close to its triplet to be sure of its spin.", "ωB97M-V": 3.22, "PBE0-D3(BJ)": 2.84, "r²SCAN-D4": 2.78, "B2GP-PLYP-D3(BJ)": 3.08, "CCSD(T)": 3.09}, {"member": "e⁻ + SeH(NiPr2) → Se(NiPr2)⁻ + H", "ωB97M-V": 1.29, "PBE0-D3(BJ)": 1.29, "r²SCAN-D4": 1.28, "B2GP-PLYP-D3(BJ)": 1.25, "CCSD(T)": 1.25}, {"member": "e⁻ + TeH(NiPr2) → Te(NiPr2)⁻ + H", "ωB97M-V": 0.92, "PBE0-D3(BJ)": 0.92, "r²SCAN-D4": 0.92, "B2GP-PLYP-D3(BJ)": 0.89, "CCSD(T)": 0.89}], "agreement": {"margin": 0.05, "all methods": {"on_each_member's_sign": {"agree": 5, "disagree": 0}, "on_each_pair's_order": {"agree": 10, "disagree": 0}}, "PBE0-D3(BJ) against ωB97M-V": {"on_each_member's_sign": {"agree": 5, "disagree": 0}, "on_each_pair's_order": {"agree": 10, "disagree": 0}, "mean_difference": -0.132, "mean_absolute_difference_as_percent_of_the_mean_size": 6.8, "mean_absolute_difference_in_changes_between_members_as_percent_of_their_mean_size": 17.3}, "r²SCAN-D4 against ωB97M-V": {"on_each_member's_sign": {"agree": 5, "disagree": 0}, "on_each_pair's_order": {"agree": 10, "disagree": 0}, "mean_difference": -0.112, "mean_absolute_difference_as_percent_of_the_mean_size": 5.7, "mean_absolute_difference_in_changes_between_members_as_percent_of_their_mean_size": 17.1}, "B2GP-PLYP-D3(BJ) against ωB97M-V": {"on_each_member's_sign": {"agree": 5, "disagree": 0}, "on_each_pair's_order": {"agree": 10, "disagree": 0}, "mean_difference": -0.068, "mean_absolute_difference_as_percent_of_the_mean_size": 3.5, "mean_absolute_difference_in_changes_between_members_as_percent_of_their_mean_size": 4.7}, "CCSD(T) against ωB97M-V": {"on_each_member's_sign": {"agree": 4, "disagree": 0}, "on_each_pair's_order": {"agree": 6, "disagree": 0}, "mean_difference": -0.0775, "mean_absolute_difference_as_percent_of_the_mean_size": 4.1, "mean_absolute_difference_in_changes_between_members_as_percent_of_their_mean_size": 4.8}}}]}